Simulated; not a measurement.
{"formula": "SrF", "space_group": "Fddd", "property": "optical response and colour of a metal", "method": {"name": "r²SCAN", "program": "dft", "known_error": "In our tests on 21 metals, its reflectance near 633 nm missed the measured one by 4 percentage points in the median, but by 19 to 28 in copper, TiN and AuAl₂, and in an earlier test by 38 in VN."}, "notes": ["The spectrum is that of independent particles, without local fields or spin–orbit coupling. The free electrons' damping isn't calculated, but taken as 0.1 eV. The transitions between bands are smeared by 0.1 eV, and their lifetimes, which would smooth peaks and dips, are left out.", "A reflectance is a flat surface's at normal incidence, and the colour is that of its mirror reflection in daylight. They and ε are means over polarisations. The film is free-standing and has that mean ε, and the sunlight is AM1.5G. The sphere is far smaller than the wavelength, and a value for a range is a mean over photon energy.", "The lowest plasmon is taken as the first energy at which ε₁ rises through zero with an ε₂ under 2, or under 5 if that zero is sharp. The strongest peak of energy loss can lie far higher."], "values": {"unscreened_plasma_energy_of_free_electrons_eV": 1.6, "least_unscreened_plasma_energy_over_polarisations_eV": 1.31, "polarisation_of_plasmon_and_onset": "along c", "lowest_plasmon_eV": 2.89, "interband_onset_eV": null, "width_of_clear_window_above_plasmon_eV": 0.96, "reflectance_percent": {"450 nm": 29, "550 nm": 46, "633 nm": 56, "650 nm": 57}, "permittivity_at_633_nm": {"ε1": -2.5, "ε2": 2.2}, "interband_ε2": {"0.5 eV": 27, "0.75 eV": 22, "1 eV": 17, "1.25 eV": 9.0, "1.5 eV": 6.6, "2 eV": 2.0, "3 eV": 0.64, "5 eV": 1.1}, "plasmonic_quality_−ε1/ε2_at_633_nm": 1.1, "colour_CIELAB": {"L*": 74, "a*": 1, "b*": 23, "C*": 23}, "sunlight_absorbed_by_an_opaque_piece_percent": 50, "daylight_through_a_10_nm_film_percent": 82, "width_of_hyperbolic_range_eV": 0.14, "absorption_of_a_small_sphere_in_water_um2_per_um3": {"400 to 700 nm": 43, "700 to 1350 nm": 21}, "mean_interband_ε2_from_800_to_2500_nm": 16}, "structure": {"origin_choice": 2, "cell": {"a": 8.126, "b": 8.962, "c": 11.636}, "sites": [["Sr", "16f", 0.125, 0.3508, 0.125], ["F", "16g", 0.125, 0.125, 0.2513]], "relaxed_in": "r²SCAN", "starting_structure": "a calculated one from the Alexandria database"}, "ground_state": {"method": "r²SCAN", "program": "dft", "energy_above_hull_meV_per_atom": 83, "magnetic_order": "none"}, "notes_on_the_results": {"notes": ["The free electrons' plasma energy is 1.60 eV (1.6 along a, 1.3 along b and 1.9 along c). The plasmon is given for light polarised along c, where the crystal conducts best. That polarisation's ε₁ first rises through zero at 0.25 eV, but with an ε₂ of 34 that is too damped to count as a plasmon. The lowest zero that is sharp, or has little loss, is the plasmon at 2.89 eV. By axis, the lowest plasmons are: 3.76 eV (a zero at 0.32 eV is too damped) along a, 2.42 eV (a zero at 0.28 eV is too damped) along b and 2.89 eV (a zero at 0.25 eV is too damped) along c.", "Up to 8 eV, the mean ε₂ of the transitions between bands has local peaks of 28 at 0.6 eV, 1.3 at 4.8 eV and 1.1 at 6.4 eV. For light polarised along c, the ε₂ of the transitions between bands is already over 1 at 0.3 eV, the lowest energy that is looked at, so no onset is given. But it falls under 1 higher up. Counting only energies below 5 eV, it stays there longest from 2.09 eV, and that stretch ends at 3.85 eV. It stays under 1 from the plasmon up to 3.85 eV, which is a clear window of 0.96 eV.", "At 633 nm, by axis, ε is −2.6 + 3.6i along a, −1.7 + 1.7i along b and −3.1 + 1.3i along c. Depending on the polarisation, it reflects 48% along a, 48% along b and 71% along c, a contrast of 24 points by the unrounded values.", "Between 0.5 and 5 eV, a small sphere of it in water absorbs with its most prominent peak at 1.95 eV, where its cross-section for each volume is 85 μm² per μm³ and ε is −3.2 + 1.4i for the polarisation that absorbs most. The sphere's plasmon needs ε₁ near −3.5 and a small ε₂.", "From 2.58 eV to 2.72 eV the crystal is hyperbolic: ε₁ is negative for one polarisation and positive for another, and in both larger in size than ε₂. The loss matters least at 2.63 eV, where ε is −1.7 + 2.5i along a, 0.59 + 0.39i along b and −0.61 + 0.43i along c. Its lower end is set by the positive ε₁, and just beyond it ε is 0.43 + 0.44i along b. Its upper end is set by the negative ε₁, and just beyond it ε is −0.36 + 0.37i along c."]}, "run_times": {"this_property": ["r²SCAN single point with independent-particle optics (8 atoms, 288 k-points, 144-point k-mesh for the optics, 115 bands, k·p interpolation between the k-points): 79 s on 4 vCPUs (Intel Xeon)."]}}